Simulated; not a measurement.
{"formula": "TlSrScBr6", "space_group": "P-31c", "property": "orbital make-up of the electronic states", "method": {"name": "r²SCAN+rVV10, with Löwdin's projections of the states", "program": "our DFT code", "known_error": "In our tests on 61 crystals, our DFT code and VASP agreed within 0.05 eV on a centre and 1 point on a share nine times in ten, but another choice of orbitals often changes a share by 10 to 60% of itself, and typically moves a centre by 0.1 eV, or by 0.3 for an early metal's d and 0.7 for a metal's p."}, "notes": ["Our DFT code projects the states on free atoms' orbitals, made orthogonal by Löwdin's method, and our own script averages over energy, so counts and shares are approximate.", "A shell's centre is the mean energy of the middle 80% of its filled states, over all its element's atoms, and its marks are the means around their 10% and 90% points. Its count includes its share of the bonds, so a formally empty shell has one too.", "Energies are from the valence-band top, and states are counted down to −17 eV. A shell may have gaps between its marks, so its centre is a mean and needn't be a level. Weight in a distant band can pull a mark far out, and the centre too.", "The shares of the highest filled and the lowest empty state are means over any states that are degenerate with them. Those within 0.3 eV can differ, since a flatter band nearby can outweigh that state.", "The rest of the states lies in shells that aren't named, such as most elements' outer s, or in no orbital, as between the atoms. Most metals' empty p shells aren't projected on, so their neighbours' counts and shares take in part of that weight.", "The empty d shell of Sr is projected on for the shares, and not for the counts.", "The d shells of Sr and Sc are wide enough to take in part of the neighbours' states, so their weight in the filled states can be too high.", "These states are calculated without spin–orbit coupling, which would split Br 4p and Tl 6p.", "The remaining notes are on the crystal's structure and ground state.", "The gap of a halide in r²SCAN+rVV10 is typically 25 to 35% too narrow, by our tests."], "values": {"filled_shells": {"Tl 6s": {"electrons_per_atom": 2.0, "centre_eV": -3.39, "lower_mark_eV": -4.6, "upper_mark_eV": -0.4}, "Tl 6p": {"electrons_per_atom": 0.8, "centre_eV": null, "lower_mark_eV": null, "upper_mark_eV": -1.4}, "Sc 3d": {"electrons_per_atom": 1.5, "centre_eV": null, "lower_mark_eV": null, "upper_mark_eV": -1.6}, "Br 4p": {"electrons_per_atom": 5.5, "centre_eV": -1.86, "lower_mark_eV": -3.0, "upper_mark_eV": -0.9}}, "shares_within_0.3_eV_of_the_valence_band_top_percent": {"Br 4p": 72, "Tl 6s": 25, "Sc 3d": 1, "Sr 4d": 1, "the rest": 2}, "shares_within_0.3_eV_of_the_conduction_band_bottom_percent": {"Sc 3d": 86, "Br 4p": 8, "Tl 6p": 3, "Sr 4d": 1, "the rest": 2}, "shares_of_the_highest_filled_state_percent": {"Br 4p": 73, "Tl 6s": 26, "the rest": 1}, "shares_of_the_lowest_empty_state_percent": {"Sc 3d": 84, "Tl 6p": 9, "Br 4p": 3, "Sr 4d": 1, "the rest": 3}}, "structure": {"cell": {"a": 7.471, "c": 13.187}, "sites": [["Tl", "2b", 0, 0, 0], ["Sr", "2c", "1/3", "2/3", 0.25], ["Sc", "2d", "2/3", "1/3", 0.25], ["Br", "12i", 0.0378, 0.3873, 0.6314]], "relaxed_in": "r²SCAN+rVV10", "starting_structure": "a calculated one from the Alexandria database"}, "ground_state": {"method": "r²SCAN+rVV10", "program": "our DFT code", "energy_above_hull_meV_per_atom": 50, "magnetic_order": "none"}, "notes_on_the_results": {"notes": ["Part of Tl 6p lies far down, among the s bands, which pull its lower mark down to −14.0 eV, and can pull its centre too, which comes out at −4.62 eV, so neither is given as a value.", "Part of Sc 3d lies far down, among the s bands, which pull its lower mark down to −9.0 eV, and can pull its centre too, which comes out at −2.50 eV, so neither is given as a value."]}, "run_times": {"this_property": ["Our DFT code, r²SCAN+rVV10 single point with density of states, 2 runs (18 atoms, 48 k-points, 405-point k-mesh for the density of states): 20 to 22 s each on 16 vCPUs (AMD EPYC).", "Of these, the runs added for the analysis of the shells (methods run: r²SCAN+rVV10) used 5.9 vCPU-minutes.", "Of these, the runs added for the analysis of the band edges (methods run: r²SCAN+rVV10) used 5.3 vCPU-minutes.", "A calculation may also rest on runs that weren't added for it."]}}